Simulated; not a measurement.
{"formula": "Sc4NiAg3", "space_group": "P4/mmm", "property": "electron–phonon coupling and superconductivity", "method": {"name": "An attempt at harmonic phonons and their coupling to the electrons by linear response in r²SCAN, without spin–orbit coupling, and then at the isotropic Eliashberg equations, with an assumed μ* of 0.13, the conventional value (arXiv:cond-mat/9604124), which we take at the phonons' root mean square energy", "program": "dft", "known_error": "In our tests, several metals that have been made had an imaginary phonon in PBEsol, and of the 48 that didn't, three had one in r²SCAN."}, "notes": ["The DFT code relaxed the crystal again in r²SCAN, where its volume is the same. Linear response gave its harmonic phonons and their coupling to the electrons, on a mesh that stands for a supercell 13 Å wide. The electrons' smearing of 0.4 eV, with which the phonons were calculated, can hide a weak charge-density wave. For the sums over the Fermi surface, the phonons and their coupling were interpolated onto a much denser mesh.", "Spin fluctuations are left out, and if they are strong here they would lower the transition, or remove it."], "caution": "Some of these results are doubtful; see the notes after them.", "values": {"electron_phonon_coupling_lambda": null, "superconducting_temperature_K": null}, "structure": {"cell": {"a": 3.294, "c": 13.851}, "sites": [["Sc", "2g", 0, 0, 0.1085], ["Sc", "2g", 0, 0, 0.3699], ["Ni", "1c", 0.5, 0.5, 0], ["Ag", "1d", 0.5, 0.5, 0.5], ["Ag", "2h", 0.5, 0.5, 0.2404]], "relaxed_in": "r²SCAN", "starting_structure": "a calculated one from the Alexandria database"}, "ground_state": {"method": "r²SCAN", "program": "dft", "energy_above_hull_meV_per_atom": 11, "magnetic_order": "none"}, "notes_on_the_results": {"notes": ["No value is given. Its phonons are real at the calculated wavevectors but come out imaginary between them, as they do in a crystal that is nearly unstable, or on a mesh that is too coarse. One such is 0.4i meV, which may be a real instability or the interpolation's fault. There were 3 runs, in which the phonons' mesh, the k-points and the Fermi surface's mesh stood for supercells of the following widths. At 13, 40 and 105 Å, a calculated phonon was imaginary, at 0.9i meV. At 13, 53 and 105 Å, some phonons came out imaginary between the calculated wavevectors, and λ was 0.52. At 20, 59 and 118 Å, some phonons came out imaginary between the calculated wavevectors. No larger mesh was tried, by our limits on a calculation's memory and time. The last run that gave numbers is the one at 13, 53 and 105 Å.", "The run's numbers follow all the same. They may be far off.", "Coupling: λ = 0.52, with 0.72 states per eV per atom at r²SCAN's Fermi level. The phonons that couple have a logarithmic mean of 7.7 meV and a root mean square of 13.7 meV, so λ⟨ω²⟩ = 99 meV². That product goes inversely as the mass of the atoms that move, so it weighs light atoms most, and compares the strength of scattering only between crystals of like masses. The highest phonon is 31.0 meV.", "Phonons under 8.5 meV give half of λ. By wavevector, the 32% of the zone that couples most strongly gives half. The three lowest of the 24 branches give 41%. By the atoms that move, Sc gives 0.16, Ni gives 0.17 and Ag gives 0.20.", "Transition: the isotropic Eliashberg equations give 0.60 K with an assumed repulsion of μ* = 0.13 at the phonons' root mean square energy, 1.0 K with 0.10 and 0.31 K with 0.16. McMillan's formula gives 0.81 K, and Allen and Dynes's 0.83 K.", "The anisotropic equations, which let the gap vary over the Fermi surface as it can in a clean crystal, and follow the density of states away from the Fermi level, give 0.79 K. At a quarter of that temperature, the middle 90% of the states at the Fermi level have gaps of 0.067 to 0.168 meV, a spread of 96% of their mean. With a transition under 1 K, that spread is unsure, and isn't among the values.", "The coupling makes the electrons 1 + λ = 1.52 times as heavy, and with that their heat capacity over the temperature is γ = 20.79 mJ/(mol K²) per formula unit. The bands alone give a plasma energy of E = 5.4 eV and a Fermi speed of v = 0.53 × 10⁶ m/s, in the mean over directions. Without defects, the London penetration depth is then ħc√(1 + λ)/E = 45 nm. Mitrović's fit gives a superconducting gap of Δ = 0.0917 meV for the isotropic transition, and so a coherence length of ħv/(πΔ(1 + λ)) = 800 nm.", "With an eighth of the points on the mesh for the Fermi surface, λ comes out 12% higher, and the transition within 0.1 K. That is usually mostly the coarser mesh's own error, and no error bar. The full mesh's density of states is within 3% of the converged one. These numbers are from the run at 13, 53 and 105 Å. At q = (0, 0, 0.5) and q = (0.5, 0.5, 0.5) in the reciprocal axes of the cell that is given, where a distortion would double the primitive cell, the phonons are merely interpolated, so an instability there could be missed. The usual correction of the interpolated phonons, from a finer mesh of k-points, couldn't be had, so they are interpolated plainly, which can put λ a fifth or more off."]}, "run_times": {"this_property": ["r²SCAN single point, 2 runs (8 atoms): 8 s (64 k-points) and 23 s (576 k-points) on 4 vCPUs (Intel Xeon).", "r²SCAN relaxation (8 atoms, 256 k-points, 2 steps): 16 s on 4 vCPUs (Intel Xeon).", "r²SCAN DFPT electron–phonon coupling with its ground state, Boltzmann resistivity and Eliashberg equations, completed despite an imaginary phonon, 2 runs (8 atoms): 15 min (432 k-points, 16-point q-mesh, 8,192-point fine k- and q-mesh) and 1.9 h (972 k-points, 36-point q-mesh, 7,776-point fine k- and q-mesh) on 60 vCPUs (Intel Xeon).", "r²SCAN DFPT electron–phonon coupling with its ground state, Boltzmann resistivity and Eliashberg equations (8 atoms, 1,024 k-points, 16-point q-mesh, 8,192-point fine k- and q-mesh): 14 min on 60 vCPUs (Intel Xeon).", "Together these used 142 vCPU-hours."]}}